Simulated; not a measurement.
{"material": "amorphous Lu₀.₇Sn₀.₃O₁.₆₅ on GaN", "family": "amorphous insulators on GaN and silicon carbide", "design": {"channel": "GaN", "host": "Lu", "guest": "Sn", "share": 0.3, "nitrogen": 0}, "what": "one periodic stack of amorphous Lu₀.₇Sn₀.₃O₁.₆₅ and GaN(0001), with two interfaces", "formula": "Ga120Lu28Sn12H18N120O75", "method": "Quenched from the melt with the learned potential PET-MAD, and partly relaxed in r²SCAN with the channel's inner planes held. The barriers use this stack's line-up, HSE06 edges for the channel, and dielectric-dependent PBE0 edges for the vibrating glass. The channel is two mirrored halves, whose backs are capped with hydrogen and face each other across a gap.", "check_against_measurements": {"summary": "Barriers for holes were compared with 18 photoemission values from three groups, mostly of simple oxides on GaN. A change of insulator within one group's values was 0.63 eV off, against 1.03 eV for predicting no change, but among the metal oxides alone it was hardly better than predicting no change. Barriers for electrons failed the same check (1.6 eV off, no better than no change), and oxynitrides, the interface's own dipole and the other properties are unchecked.", "properties": {"barrier for holes": {"bar": "missed, with an error in a change of 0.63 eV, where 0.5 was allowed and predicting no change gives 1.03", "least_change_taken_as_resolved": "0.65 eV"}}, "failed": {"barrier for electrons": "an error in a change of 1.63 eV, against a bar of 0.50 and 1.60 for predicting no change"}}, "known_limit": "Against 12 measured cases on GaN and SiC, ten of this method's conduction edges were within about 0.8 eV, as often high as low. MgO's was about 3 eV too low, and that of an oxide of Al and Ti 1.5 eV too high. So a change in the barrier for electrons between insulators was no better than predicting none.", "caveats": ["By our own rule, a cell is partly crystallised if its cations' strongest Bragg peak is over half a perfect crystal's. Glassy ones have 0.15 to 0.4 of it, and some lie between.", "The hybrid's gaps of these glasses can miss those of real films by about 2 eV either way. Silica's is 9.9 eV against a measured 8.9 (Afanas'ev and Stesmans, 2000), and MgO's barriers on GaN are 2.3 eV for holes and 0.1 for electrons, against a measured 1.2 and 2.8 (Supardan and colleagues, 2019)."], "quench_ps": 13.8, "partly_crystallised": false, "strongest_bragg_peak_of_the_cations": 0.376, "barriers_ev": {"electrons": -0.005, "holes": 1.397}, "r2scan_gap_at_one_k_point_ev": 2.363, "largest_force_left_ev_angstrom": 0.03, "structure_from_learned_potential": {"lattice_angstrom": [[9.567, 5.524, 0.0], [-9.567, 5.524, 0.0], [0.0, 0.0, 44.91]], "sites_fractional": [["Ga", 0.9923, 0.499, 0.6223], ["Ga", 0.1626, 0.8314, 0.6241], ["Ga", 0.9898, 0.9918, 0.6245], ["Ga", 0.1572, 0.329, 0.6246], ["Ga", 0.3219, 0.6614, 0.6237], ["Ga", 0.3246, 0.1632, 0.6237], ["Ga", 0.4942, 0.496, 0.6247], ["Ga", 0.6642, 0.8297, 0.6244], ["Ga", 0.4977, 0.9931, 0.6252], ["Ga", 0.66, 0.3279, 0.6258], ["Ga", 0.8255, 0.6595, 0.6259], ["Ga", 0.824, 0.1605, 0.6228], ["N", 0.1604, 0.6653, 0.6093], ["N", 0.3309, 0.9979, 0.6109], ["N", 0.1567, 0.1612, 0.6105], ["N", 0.3261, 0.4957, 0.6106], ["N", 0.4947, 0.8255, 0.6107], ["N", 0.4937, 0.3296, 0.6107], ["N", 0.6614, 0.6624, 0.6106], ["N", 0.8271, 0.995, 0.6096], ["N", 0.659, 0.1631, 0.6098], ["N", 0.8232, 0.4947, 0.6103], ["N", 0.993, 0.826, 0.6106], ["N", 0.9925, 0.3306, 0.6099], ["Ga", 0.1663, 0.6669, 0.5662], ["Ga", 0.3337, 0.9998, 0.5671], ["Ga", 0.1653, 0.1659, 0.5669], ["Ga", 0.3326, 0.4994, 0.5671], ["Ga", 0.4999, 0.8327, 0.567], ["Ga", 0.4996, 0.333, 0.5672], ["Ga", 0.6663, 0.6661, 0.5672], ["Ga", 0.8328, 0.9992, 0.5665], ["Ga", 0.6655, 0.1668, 0.5668], ["Ga", 0.8313, 0.4994, 0.5669], ["Ga", 0.9989, 0.8319, 0.5671], ["Ga", 0.9993, 0.3329, 0.5666], ["N", 0.0, 0.5, 0.5527], ["N", 0.1667, 0.8333, 0.5527], ["N", 0.0, 0.0, 0.5527], ["N", 0.1667, 0.3333, 0.5527], ["N", 0.3333, 0.6667, 0.5527], ["N", 0.3333, 0.1667, 0.5527], ["N", 0.5, 0.5, 0.5527], ["N", 0.6667, 0.8333, 0.5527], ["N", 0.5, 0.0, 0.5527], ["N", 0.6667, 0.3333, 0.5527], ["N", 0.8333, 0.6667, 0.5527], ["N", 0.8333, 0.1667, 0.5527], ["Ga", 0.0, 0.5, 0.5091], ["Ga", 0.1667, 0.8333, 0.5091], ["Ga", 0.0, 0.0, 0.5091], ["Ga", 0.1667, 0.3333, 0.5091], ["Ga", 0.3333, 0.6667, 0.5091], ["Ga", 0.3333, 0.1667, 0.5091], ["Ga", 0.5, 0.5, 0.5091], ["Ga", 0.6667, 0.8333, 0.5091], ["Ga", 0.5, 0.0, 0.5091], ["Ga", 0.6667, 0.3333, 0.5091], ["Ga", 0.8333, 0.6667, 0.5091], ["Ga", 0.8333, 0.1667, 0.5091], ["N", 0.1667, 0.6667, 0.4948], ["N", 0.3333, 1.0, 0.4948], ["N", 0.1667, 0.1667, 0.4948], ["N", 0.3333, 0.5, 0.4948], ["N", 0.5, 0.8333, 0.4948], ["N", 0.5, 0.3333, 0.4948], ["N", 0.6667, 0.6667, 0.4948], ["N", 0.8333, 1.0, 0.4948], ["N", 0.6667, 0.1667, 0.4948], ["N", 0.8333, 0.5, 0.4948], ["N", 0.0, 0.8333, 0.4948], ["N", 1.0, 0.3333, 0.4948], ["Ga", 0.1667, 0.6667, 0.4513], ["Ga", 0.3333, 1.0, 0.4513], ["Ga", 0.1667, 0.1667, 0.4513], ["Ga", 0.3333, 0.5, 0.4513], ["Ga", 0.5, 0.8333, 0.4513], ["Ga", 0.5, 0.3333, 0.4513], ["Ga", 0.6667, 0.6667, 0.4513], ["Ga", 0.8333, 1.0, 0.4513], ["Ga", 0.6667, 0.1667, 0.4513], ["Ga", 0.8333, 0.5, 0.4513], ["Ga", 0.0, 0.8333, 0.4513], ["Ga", 1.0, 0.3333, 0.4513], ["N", 0.0, 0.5, 0.437], ["N", 0.1667, 0.8333, 0.437], ["N", 0.0, 0.0, 0.437], ["N", 0.1667, 0.3333, 0.437], ["N", 0.3333, 0.6667, 0.437], ["N", 0.3333, 0.1667, 0.437], ["N", 0.5, 0.5, 0.437], ["N", 0.6667, 0.8333, 0.437], ["N", 0.5, 0.0, 0.437], ["N", 0.6667, 0.3333, 0.437], ["N", 0.8333, 0.6667, 0.437], ["N", 0.8333, 0.1667, 0.437], ["Ga", 0.0, 0.5, 0.3934], ["Ga", 0.1667, 0.8333, 0.3934], ["Ga", 0.0, 0.0, 0.3934], ["Ga", 0.1667, 0.3333, 0.3934], ["Ga", 0.3333, 0.6667, 0.3934], ["Ga", 0.3333, 0.1667, 0.3934], ["Ga", 0.5, 0.5, 0.3934], ["Ga", 0.6667, 0.8333, 0.3934], ["Ga", 0.5, 0.0, 0.3934], ["Ga", 0.6667, 0.3333, 0.3934], ["Ga", 0.8333, 0.6667, 0.3934], ["Ga", 0.8333, 0.1667, 0.3934], ["N", 0.1667, 0.6667, 0.3792], ["N", 0.3333, 1.0, 0.3792], ["N", 0.1667, 0.1667, 0.3792], ["N", 0.3333, 0.5, 0.3792], ["N", 0.5, 0.8333, 0.3792], ["N", 0.5, 0.3333, 0.3792], ["N", 0.6667, 0.6667, 0.3792], ["N", 0.8333, 1.0, 0.3792], ["N", 0.6667, 0.1667, 0.3792], ["N", 0.8333, 0.5, 0.3792], ["N", 0.0, 0.8333, 0.3792], ["N", 1.0, 0.3333, 0.3792], ["H", 0.3333, 1.0, 0.3565], ["H", 0.1667, 0.1667, 0.3565], ["H", 0.3333, 0.5, 0.3565], ["H", 0.5, 0.8333, 0.3565], ["H", 0.6667, 0.6667, 0.3565], ["H", 0.6667, 0.1667, 0.3565], ["H", 0.8333, 0.5, 0.3565], ["H", 0.0, 0.8333, 0.3565], ["H", 1.0, 0.3333, 0.3565], ["Ga", 0.0059, 0.5019, 0.9995], ["Ga", 0.1729, 0.8344, 0.9983], ["Ga", 0.0046, 0.0062, 0.9991], ["Ga", 0.1764, 0.3363, 0.002], ["Ga", 0.3395, 0.6657, 0.9987], ["Ga", 0.3335, 0.1662, 0.9998], ["Ga", 0.5068, 0.5027, 0.0021], ["Ga", 0.6728, 0.8369, 0.0003], ["Ga", 0.5054, 0.0051, 0.9988], ["Ga", 0.6697, 0.3376, 0.0011], ["Ga", 0.8434, 0.6717, 0.0015], ["Ga", 0.8374, 0.1708, 0.001], ["N", 0.1732, 0.6687, 0.0135], ["N", 0.3382, 0.0, 0.0137], ["N", 0.1701, 0.167, 0.0154], ["N", 0.341, 0.5045, 0.0155], ["N", 0.5046, 0.8365, 0.0126], ["N", 0.5004, 0.333, 0.0148], ["N", 0.6746, 0.6723, 0.0146], ["N", 0.8367, 0.0026, 0.0142], ["N", 0.6703, 0.1697, 0.0144], ["N", 0.8394, 0.5025, 0.0147], ["N", 0.0094, 0.8407, 0.0138], ["N", 0.0058, 0.3356, 0.0141], ["Ga", 0.1677, 0.6673, 0.0571], ["Ga", 0.3338, 0.9997, 0.0572], ["Ga", 0.1671, 0.1663, 0.0581], ["Ga", 0.3343, 0.501, 0.0583], ["Ga", 0.5002, 0.8337, 0.0571], ["Ga", 0.4996, 0.3326, 0.058], ["Ga", 0.6679, 0.6676, 0.0581], ["Ga", 0.8342, 0.0002, 0.0578], ["Ga", 0.6668, 0.1667, 0.0578], ["Ga", 0.8345, 0.5003, 0.0579], ["Ga", 0.0022, 0.8353, 0.0574], ["Ga", 0.0008, 0.3339, 0.0578], ["N", 0.0, 0.5, 0.0721], ["N", 0.1667, 0.8333, 0.0721], ["N", 0.0, 0.0, 0.0721], ["N", 0.1667, 0.3333, 0.0721], ["N", 0.3333, 0.6667, 0.0721], ["N", 0.3333, 0.1667, 0.0721], ["N", 0.5, 0.5, 0.0721], ["N", 0.6667, 0.8333, 0.0721], ["N", 0.5, 0.0, 0.0721], ["N", 0.6667, 0.3333, 0.0721], ["N", 0.8333, 0.6667, 0.0721], ["N", 0.8333, 0.1667, 0.0721], ["Ga", 0.0, 0.5, 0.1157], ["Ga", 0.1667, 0.8333, 0.1157], ["Ga", 0.0, 0.0, 0.1157], ["Ga", 0.1667, 0.3333, 0.1157], ["Ga", 0.3333, 0.6667, 0.1157], ["Ga", 0.3333, 0.1667, 0.1157], ["Ga", 0.5, 0.5, 0.1157], ["Ga", 0.6667, 0.8333, 0.1157], ["Ga", 0.5, 0.0, 0.1157], ["Ga", 0.6667, 0.3333, 0.1157], ["Ga", 0.8333, 0.6667, 0.1157], ["Ga", 0.8333, 0.1667, 0.1157], ["N", 0.1667, 0.6667, 0.1299], ["N", 0.3333, 1.0, 0.1299], ["N", 0.1667, 0.1667, 0.1299], ["N", 0.3333, 0.5, 0.1299], ["N", 0.5, 0.8333, 0.1299], ["N", 0.5, 0.3333, 0.1299], ["N", 0.6667, 0.6667, 0.1299], ["N", 0.8333, 1.0, 0.1299], ["N", 0.6667, 0.1667, 0.1299], ["N", 0.8333, 0.5, 0.1299], ["N", 0.0, 0.8333, 0.1299], ["N", 1.0, 0.3333, 0.1299], ["Ga", 0.1667, 0.6667, 0.1735], ["Ga", 0.3333, 1.0, 0.1735], ["Ga", 0.1667, 0.1667, 0.1735], ["Ga", 0.3333, 0.5, 0.1735], ["Ga", 0.5, 0.8333, 0.1735], ["Ga", 0.5, 0.3333, 0.1735], ["Ga", 0.6667, 0.6667, 0.1735], ["Ga", 0.8333, 1.0, 0.1735], ["Ga", 0.6667, 0.1667, 0.1735], ["Ga", 0.8333, 0.5, 0.1735], ["Ga", 0.0, 0.8333, 0.1735], ["Ga", 1.0, 0.3333, 0.1735], ["N", 0.0, 0.5, 0.1877], ["N", 0.1667, 0.8333, 0.1877], ["N", 0.0, 0.0, 0.1877], ["N", 0.1667, 0.3333, 0.1877], ["N", 0.3333, 0.6667, 0.1877], ["N", 0.3333, 0.1667, 0.1877], ["N", 0.5, 0.5, 0.1877], ["N", 0.6667, 0.8333, 0.1877], ["N", 0.5, 0.0, 0.1877], ["N", 0.6667, 0.3333, 0.1877], ["N", 0.8333, 0.6667, 0.1877], ["N", 0.8333, 0.1667, 0.1877], ["Ga", 0.0, 0.5, 0.2313], ["Ga", 0.1667, 0.8333, 0.2313], ["Ga", 0.0, 0.0, 0.2313], ["Ga", 0.1667, 0.3333, 0.2313], ["Ga", 0.3333, 0.6667, 0.2313], ["Ga", 0.3333, 0.1667, 0.2313], ["Ga", 0.5, 0.5, 0.2313], ["Ga", 0.6667, 0.8333, 0.2313], ["Ga", 0.5, 0.0, 0.2313], ["Ga", 0.6667, 0.3333, 0.2313], ["Ga", 0.8333, 0.6667, 0.2313], ["Ga", 0.8333, 0.1667, 0.2313], ["N", 0.1667, 0.6667, 0.2456], ["N", 0.3333, 1.0, 0.2456], ["N", 0.1667, 0.1667, 0.2456], ["N", 0.3333, 0.5, 0.2456], ["N", 0.5, 0.8333, 0.2456], ["N", 0.5, 0.3333, 0.2456], ["N", 0.6667, 0.6667, 0.2456], ["N", 0.8333, 1.0, 0.2456], ["N", 0.6667, 0.1667, 0.2456], ["N", 0.8333, 0.5, 0.2456], ["N", 0.0, 0.8333, 0.2456], ["N", 1.0, 0.3333, 0.2456], ["H", 0.3333, 1.0, 0.2683], ["H", 0.1667, 0.1667, 0.2683], ["H", 0.3333, 0.5, 0.2683], ["H", 0.5, 0.8333, 0.2683], ["H", 0.6667, 0.6667, 0.2683], ["H", 0.6667, 0.1667, 0.2683], ["H", 0.8333, 0.5, 0.2683], ["H", 0.0, 0.8333, 0.2683], ["H", 1.0, 0.3333, 0.2683], ["O", 0.7113, 0.2577, 0.9071], ["O", 0.5021, 0.5156, 0.7802], ["O", 0.8403, 0.9508, 0.7198], ["O", 0.5264, 0.5251, 0.9613], ["O", 0.9998, 0.8866, 0.8364], ["Lu", 0.3471, 0.4172, 0.8135], ["O", 0.0929, 0.9998, 0.7703], ["O", 0.1414, 0.3254, 0.6656], ["O", 0.6156, 0.0136, 0.7749], ["O", 0.3397, 0.6469, 0.9575], ["O", 0.5291, 0.8173, 0.7236], ["O", 0.7959, 0.6382, 0.6672], ["Sn", 0.5309, 0.6724, 0.7528], ["Lu", 0.3079, 0.3382, 0.6922], ["O", 0.5905, 0.1251, 0.8466], ["Lu", 0.8342, 0.459, 0.931], ["Lu", 0.2582, 0.7166, 0.81], ["O", 0.0643, 0.4927, 0.7154], ["O", 0.1761, 0.8265, 0.9565], ["O", 0.6502, 0.648, 0.7182], ["Sn", 0.6766, 0.9473, 0.8085], ["O", 0.6854, 0.844, 0.9563], ["O", 0.3724, 0.6957, 0.773], ["Lu", 0.5195, 0.2259, 0.8151], ["O", 0.1405, 0.1742, 0.8411], ["Sn", 0.165, 0.0274, 0.8121], ["Lu", 0.3385, 0.1851, 0.7504], ["O", 0.0081, 0.5963, 0.8973], ["O", 0.1681, 0.8336, 0.6657], ["Lu", 0.4735, 0.6697, 0.6872], ["O", 0.8771, 0.6817, 0.7778], ["O", 0.4464, 0.3381, 0.8463], ["O", 0.5289, 0.0262, 0.9567], ["O", 0.7369, 0.5587, 0.9105], ["O", 0.3053, 0.1566, 0.6652], ["Lu", 0.0329, 0.2187, 0.934], ["O", 0.0682, 0.5901, 0.7806], ["O", 0.1626, 0.1704, 0.7209], ["O", 0.9294, 0.2955, 0.8574], ["O", 0.8146, 0.1514, 0.6632], ["O", 0.6694, 0.8247, 0.6669], ["Sn", 0.7417, 0.1506, 0.8744], ["Lu", 0.1899, 0.5213, 0.7513], ["Lu", 0.7031, 0.6358, 0.8084], ["O", 0.9867, 0.7947, 0.714], ["O", 0.2038, 0.4952, 0.8287], ["Lu", 0.3826, 0.9345, 0.8677], ["O", 0.5581, 0.6507, 0.9056], ["O", 0.2591, 0.8942, 0.7873], ["O", 0.3051, 0.0128, 0.7232], ["O", 0.6432, 0.3184, 0.667], ["O", 0.8536, 0.6811, 0.9607], ["O", 0.3583, 0.5228, 0.7233], ["Lu", 0.4155, 0.9161, 0.7485], ["O", 0.2046, 0.337, 0.962], ["Sn", 0.8225, 0.8, 0.693], ["Sn", 0.6825, 0.0109, 0.9362], ["Lu", 0.6957, 0.0058, 0.6967], ["O", 0.6881, 0.4303, 0.8056], ["Sn", 0.2998, 0.1945, 0.8748], ["O", 0.3116, 0.0564, 0.8428], ["O", 0.3246, 0.2175, 0.7966], ["O", 0.0149, 0.0336, 0.9583], ["O", 0.3306, 0.05, 0.9005], ["O", 0.9879, 0.5082, 0.6632], ["O", 0.1566, 0.4316, 0.9098], ["O", 0.8401, 0.1678, 0.9594], ["O", 0.3246, 0.1394, 0.9594], ["Lu", 0.4728, 0.1335, 0.6871], ["Lu", 0.0014, 0.2889, 0.8123], ["O", 0.8605, 0.1967, 0.7275], ["Sn", 0.1414, 0.6648, 0.6885], ["Lu", 0.9587, 0.0149, 0.8692], ["Lu", 0.1386, 0.9895, 0.6927], ["O", 0.6751, 0.7933, 0.7851], ["O", 0.7409, 0.9584, 0.8513], ["Lu", 0.1433, 0.9799, 0.9335], ["O", 0.7922, 0.6186, 0.851], ["O", 0.845, 0.0802, 0.904], ["Lu", 0.9681, 0.3228, 0.6865], ["O", 0.4674, 0.8457, 0.8313], ["O", 0.5731, 0.9648, 0.8965], ["Sn", 0.8547, 0.4924, 0.7789], ["O", 0.4701, 0.3106, 0.7147], ["O", 0.9843, 0.8637, 0.8966], ["O", 0.5112, 0.9854, 0.6656], ["O", 0.0112, 0.5066, 0.9584], ["Lu", 0.0793, 0.7993, 0.7563], ["O", 0.4803, 0.4965, 0.6659], ["O", 0.5337, 0.6106, 0.8415], ["Lu", 0.5249, 0.763, 0.8705], ["Lu", 0.5942, 0.5066, 0.8752], ["Sn", 0.707, 0.2053, 0.7529], ["Lu", 0.12, 0.5137, 0.8713], ["Lu", 0.6725, 0.4686, 0.7009], ["O", 0.5825, 0.0883, 0.7198], ["Lu", 0.5012, 0.1977, 0.9326], ["O", 0.2987, 0.6569, 0.6655], ["O", 0.2219, 0.7461, 0.7288], ["O", 0.7663, 0.4095, 0.7386], ["Sn", 0.6933, 0.6702, 0.9393], ["O", 0.663, 0.3456, 0.9607], ["O", 0.4288, 0.3412, 0.9053], ["Lu", 0.3535, 0.4831, 0.9323], ["O", 0.5184, 0.1778, 0.769], ["O", 0.1544, 0.7406, 0.8487], ["O", 0.9685, 0.9562, 0.6648], ["O", 0.1304, 0.1427, 0.9011], ["Lu", 0.9795, 0.1037, 0.7515], ["O", 0.3202, 0.7129, 0.8883], ["O", 0.8837, 0.0799, 0.7973], ["Lu", 0.1862, 0.6633, 0.9334], ["O", 0.8433, 0.3073, 0.7875], ["O", 0.1404, 0.3298, 0.7753], ["Sn", 0.9815, 0.7278, 0.8673]]}, "structure_after_r2scan": {"lattice_angstrom": [[9.567, 5.524, 0.0], [-9.567, 5.524, 0.0], [0.0, 0.0, 44.91]], "sites_fractional": [["Ga", 0.9935, 0.4999, 0.6225], ["Ga", 0.1633, 0.8321, 0.6243], ["Ga", 0.9914, 0.9931, 0.6246], ["Ga", 0.1591, 0.3301, 0.6243], ["Ga", 0.323, 0.6625, 0.6237], ["Ga", 0.326, 0.1641, 0.6237], ["Ga", 0.4958, 0.4978, 0.6247], ["Ga", 0.6657, 0.8312, 0.6245], ["Ga", 0.4988, 0.9941, 0.6253], ["Ga", 0.6618, 0.3297, 0.6259], ["Ga", 0.827, 0.6611, 0.6261], ["Ga", 0.8254, 0.162, 0.623], ["N", 0.1614, 0.6662, 0.6094], ["N", 0.3317, 0.9985, 0.6109], ["N", 0.1583, 0.1621, 0.6105], ["N", 0.3275, 0.4971, 0.6105], ["N", 0.496, 0.8266, 0.6108], ["N", 0.4949, 0.3309, 0.6108], ["N", 0.6631, 0.6641, 0.6106], ["N", 0.8285, 0.9965, 0.6098], ["N", 0.6602, 0.1644, 0.6099], ["N", 0.8249, 0.4964, 0.6104], ["N", 0.9943, 0.8272, 0.6106], ["N", 0.994, 0.3317, 0.61], ["Ga", 0.1663, 0.667, 0.5663], ["Ga", 0.3336, 0.9999, 0.5673], ["Ga", 0.1654, 0.166, 0.567], ["Ga", 0.3328, 0.4997, 0.5671], ["Ga", 0.4999, 0.8328, 0.5671], ["Ga", 0.4999, 0.3333, 0.5673], ["Ga", 0.6666, 0.6664, 0.5672], ["Ga", 0.8329, 0.9994, 0.5666], ["Ga", 0.6655, 0.1668, 0.567], ["Ga", 0.8315, 0.4996, 0.567], ["Ga", 0.999, 0.832, 0.5672], ["Ga", 0.9995, 0.3331, 0.5667], ["N", 0.0, 0.5, 0.5527], ["N", 0.1667, 0.8333, 0.5527], ["N", 0.0, 0.0, 0.5527], ["N", 0.1667, 0.3333, 0.5527], ["N", 0.3333, 0.6667, 0.5527], ["N", 0.3333, 0.1667, 0.5527], ["N", 0.5, 0.5, 0.5527], ["N", 0.6667, 0.8333, 0.5527], ["N", 0.5, 0.0, 0.5527], ["N", 0.6667, 0.3333, 0.5527], ["N", 0.8333, 0.6667, 0.5527], ["N", 0.8333, 0.1667, 0.5527], ["Ga", 0.0, 0.5, 0.5091], ["Ga", 0.1667, 0.8333, 0.5091], ["Ga", 0.0, 0.0, 0.5091], ["Ga", 0.1667, 0.3333, 0.5091], ["Ga", 0.3333, 0.6667, 0.5091], ["Ga", 0.3333, 0.1667, 0.5091], ["Ga", 0.5, 0.5, 0.5091], ["Ga", 0.6667, 0.8333, 0.5091], ["Ga", 0.5, 0.0, 0.5091], ["Ga", 0.6667, 0.3333, 0.5091], ["Ga", 0.8333, 0.6667, 0.5091], ["Ga", 0.8333, 0.1667, 0.5091], ["N", 0.1667, 0.6667, 0.4948], ["N", 0.3333, 1.0, 0.4948], ["N", 0.1667, 0.1667, 0.4948], ["N", 0.3333, 0.5, 0.4948], ["N", 0.5, 0.8333, 0.4948], ["N", 0.5, 0.3333, 0.4948], ["N", 0.6667, 0.6667, 0.4948], ["N", 0.8333, 1.0, 0.4948], ["N", 0.6667, 0.1667, 0.4948], ["N", 0.8333, 0.5, 0.4948], ["N", 0.0, 0.8333, 0.4948], ["N", 1.0, 0.3333, 0.4948], ["Ga", 0.1667, 0.6667, 0.4513], ["Ga", 0.3333, 1.0, 0.4513], ["Ga", 0.1667, 0.1667, 0.4513], ["Ga", 0.3333, 0.5, 0.4513], ["Ga", 0.5, 0.8333, 0.4513], ["Ga", 0.5, 0.3333, 0.4513], ["Ga", 0.6667, 0.6667, 0.4513], ["Ga", 0.8333, 1.0, 0.4513], ["Ga", 0.6667, 0.1667, 0.4513], ["Ga", 0.8333, 0.5, 0.4513], ["Ga", 0.0, 0.8333, 0.4513], ["Ga", 1.0, 0.3333, 0.4513], ["N", 0.0, 0.5, 0.437], ["N", 0.1667, 0.8333, 0.437], ["N", 0.0, 0.0, 0.437], ["N", 0.1667, 0.3333, 0.437], ["N", 0.3333, 0.6667, 0.437], ["N", 0.3333, 0.1667, 0.437], ["N", 0.5, 0.5, 0.437], ["N", 0.6667, 0.8333, 0.437], ["N", 0.5, 0.0, 0.437], ["N", 0.6667, 0.3333, 0.437], ["N", 0.8333, 0.6667, 0.437], ["N", 0.8333, 0.1667, 0.437], ["Ga", 0.0, 0.5, 0.3934], ["Ga", 0.1667, 0.8333, 0.3934], ["Ga", 0.0, 0.0, 0.3934], ["Ga", 0.1667, 0.3333, 0.3934], ["Ga", 0.3333, 0.6667, 0.3934], ["Ga", 0.3333, 0.1667, 0.3934], ["Ga", 0.5, 0.5, 0.3934], ["Ga", 0.6667, 0.8333, 0.3934], ["Ga", 0.5, 0.0, 0.3934], ["Ga", 0.6667, 0.3333, 0.3934], ["Ga", 0.8333, 0.6667, 0.3934], ["Ga", 0.8333, 0.1667, 0.3934], ["N", 0.1667, 0.6667, 0.3792], ["N", 0.3333, 1.0, 0.3792], ["N", 0.1667, 0.1667, 0.3792], ["N", 0.3333, 0.5, 0.3792], ["N", 0.5, 0.8333, 0.3792], ["N", 0.5, 0.3333, 0.3792], ["N", 0.6667, 0.6667, 0.3792], ["N", 0.8333, 1.0, 0.3792], ["N", 0.6667, 0.1667, 0.3792], ["N", 0.8333, 0.5, 0.3792], ["N", 0.0, 0.8333, 0.3792], ["N", 1.0, 0.3333, 0.3792], ["H", 0.3333, 1.0, 0.3565], ["H", 0.1667, 0.1667, 0.3565], ["H", 0.3333, 0.5, 0.3565], ["H", 0.5, 0.8333, 0.3565], ["H", 0.6667, 0.6667, 0.3565], ["H", 0.6667, 0.1667, 0.3565], ["H", 0.8333, 0.5, 0.3565], ["H", 0.0, 0.8333, 0.3565], ["H", 1.0, 0.3333, 0.3565], ["Ga", 0.0062, 0.5025, 0.9996], ["Ga", 0.1731, 0.8353, 0.9986], ["Ga", 0.0048, 0.0072, 0.9993], ["Ga", 0.1771, 0.3368, 0.002], ["Ga", 0.3394, 0.6664, 0.9989], ["Ga", 0.3335, 0.1665, 0.0001], ["Ga", 0.5072, 0.5036, 0.0022], ["Ga", 0.6727, 0.8375, 0.0005], ["Ga", 0.5055, 0.0058, 0.999], ["Ga", 0.6698, 0.3381, 0.0012], ["Ga", 0.8436, 0.6725, 0.0016], ["Ga", 0.8375, 0.1715, 0.0011], ["N", 0.1733, 0.6693, 0.0136], ["N", 0.3386, 0.0006, 0.0139], ["N", 0.1704, 0.1678, 0.0156], ["N", 0.3414, 0.5052, 0.0155], ["N", 0.5049, 0.8371, 0.0128], ["N", 0.5007, 0.3338, 0.0149], ["N", 0.675, 0.6734, 0.0148], ["N", 0.8367, 0.0033, 0.0143], ["N", 0.6707, 0.1704, 0.0146], ["N", 0.8399, 0.5033, 0.0147], ["N", 0.0097, 0.8415, 0.0139], ["N", 0.0065, 0.3363, 0.0141], ["Ga", 0.1677, 0.6673, 0.0572], ["Ga", 0.3339, 0.9997, 0.0573], ["Ga", 0.1671, 0.1664, 0.0582], ["Ga", 0.3342, 0.501, 0.0583], ["Ga", 0.5002, 0.8339, 0.0571], ["Ga", 0.4994, 0.3327, 0.058], ["Ga", 0.6679, 0.6679, 0.0582], ["Ga", 0.8342, 0.0003, 0.0578], ["Ga", 0.6667, 0.1668, 0.0578], ["Ga", 0.8344, 0.5003, 0.0579], ["Ga", 0.0022, 0.8353, 0.0574], ["Ga", 0.0008, 0.334, 0.0577], ["N", 0.0, 0.5, 0.0721], ["N", 0.1667, 0.8333, 0.0721], ["N", 0.0, 0.0, 0.0721], ["N", 0.1667, 0.3333, 0.0721], ["N", 0.3333, 0.6667, 0.0721], ["N", 0.3333, 0.1667, 0.0721], ["N", 0.5, 0.5, 0.0721], ["N", 0.6667, 0.8333, 0.0721], ["N", 0.5, 0.0, 0.0721], ["N", 0.6667, 0.3333, 0.0721], ["N", 0.8333, 0.6667, 0.0721], ["N", 0.8333, 0.1667, 0.0721], ["Ga", 0.0, 0.5, 0.1157], ["Ga", 0.1667, 0.8333, 0.1157], ["Ga", 0.0, 0.0, 0.1157], ["Ga", 0.1667, 0.3333, 0.1157], ["Ga", 0.3333, 0.6667, 0.1157], ["Ga", 0.3333, 0.1667, 0.1157], ["Ga", 0.5, 0.5, 0.1157], ["Ga", 0.6667, 0.8333, 0.1157], ["Ga", 0.5, 0.0, 0.1157], ["Ga", 0.6667, 0.3333, 0.1157], ["Ga", 0.8333, 0.6667, 0.1157], ["Ga", 0.8333, 0.1667, 0.1157], ["N", 0.1667, 0.6667, 0.1299], ["N", 0.3333, 1.0, 0.1299], ["N", 0.1667, 0.1667, 0.1299], ["N", 0.3333, 0.5, 0.1299], ["N", 0.5, 0.8333, 0.1299], ["N", 0.5, 0.3333, 0.1299], ["N", 0.6667, 0.6667, 0.1299], ["N", 0.8333, 1.0, 0.1299], ["N", 0.6667, 0.1667, 0.1299], ["N", 0.8333, 0.5, 0.1299], ["N", 0.0, 0.8333, 0.1299], ["N", 1.0, 0.3333, 0.1299], ["Ga", 0.1667, 0.6667, 0.1735], ["Ga", 0.3333, 1.0, 0.1735], ["Ga", 0.1667, 0.1667, 0.1735], ["Ga", 0.3333, 0.5, 0.1735], ["Ga", 0.5, 0.8333, 0.1735], ["Ga", 0.5, 0.3333, 0.1735], ["Ga", 0.6667, 0.6667, 0.1735], ["Ga", 0.8333, 1.0, 0.1735], ["Ga", 0.6667, 0.1667, 0.1735], ["Ga", 0.8333, 0.5, 0.1735], ["Ga", 0.0, 0.8333, 0.1735], ["Ga", 1.0, 0.3333, 0.1735], ["N", 0.0, 0.5, 0.1877], ["N", 0.1667, 0.8333, 0.1877], ["N", 0.0, 0.0, 0.1877], ["N", 0.1667, 0.3333, 0.1877], ["N", 0.3333, 0.6667, 0.1877], ["N", 0.3333, 0.1667, 0.1877], ["N", 0.5, 0.5, 0.1877], ["N", 0.6667, 0.8333, 0.1877], ["N", 0.5, 0.0, 0.1877], ["N", 0.6667, 0.3333, 0.1877], ["N", 0.8333, 0.6667, 0.1877], ["N", 0.8333, 0.1667, 0.1877], ["Ga", 0.0, 0.5, 0.2313], ["Ga", 0.1667, 0.8333, 0.2313], ["Ga", 0.0, 0.0, 0.2313], ["Ga", 0.1667, 0.3333, 0.2313], ["Ga", 0.3333, 0.6667, 0.2313], ["Ga", 0.3333, 0.1667, 0.2313], ["Ga", 0.5, 0.5, 0.2313], ["Ga", 0.6667, 0.8333, 0.2313], ["Ga", 0.5, 0.0, 0.2313], ["Ga", 0.6667, 0.3333, 0.2313], ["Ga", 0.8333, 0.6667, 0.2313], ["Ga", 0.8333, 0.1667, 0.2313], ["N", 0.1667, 0.6667, 0.2456], ["N", 0.3333, 1.0, 0.2456], ["N", 0.1667, 0.1667, 0.2456], ["N", 0.3333, 0.5, 0.2456], ["N", 0.5, 0.8333, 0.2456], ["N", 0.5, 0.3333, 0.2456], ["N", 0.6667, 0.6667, 0.2456], ["N", 0.8333, 1.0, 0.2456], ["N", 0.6667, 0.1667, 0.2456], ["N", 0.8333, 0.5, 0.2456], ["N", 0.0, 0.8333, 0.2456], ["N", 1.0, 0.3333, 0.2456], ["H", 0.3333, 1.0, 0.2683], ["H", 0.1667, 0.1667, 0.2683], ["H", 0.3333, 0.5, 0.2683], ["H", 0.5, 0.8333, 0.2683], ["H", 0.6667, 0.6667, 0.2683], ["H", 0.6667, 0.1667, 0.2683], ["H", 0.8333, 0.5, 0.2683], ["H", 0.0, 0.8333, 0.2683], ["H", 1.0, 0.3333, 0.2683], ["O", 0.7101, 0.2577, 0.9076], ["O", 0.5028, 0.5181, 0.7805], ["O", 0.8452, 0.9564, 0.7195], ["O", 0.5269, 0.5282, 0.9616], ["O", 0.001, 0.8883, 0.8368], ["Lu", 0.3476, 0.4195, 0.814], ["O", 0.0921, 0.0002, 0.7707], ["O", 0.1469, 0.3278, 0.6653], ["O", 0.6166, 0.0173, 0.7754], ["O", 0.3377, 0.6479, 0.9578], ["O", 0.532, 0.8208, 0.7239], ["O", 0.8, 0.6429, 0.6673], ["Sn", 0.5335, 0.6752, 0.7529], ["Lu", 0.3132, 0.3424, 0.6924], ["O", 0.5888, 0.1264, 0.8476], ["Lu", 0.8341, 0.4592, 0.9312], ["Lu", 0.2595, 0.719, 0.8101], ["O", 0.07, 0.495, 0.7154], ["O", 0.1752, 0.8274, 0.9569], ["O", 0.6545, 0.6532, 0.7182], ["Sn", 0.678, 0.9498, 0.8086], ["O", 0.6841, 0.8453, 0.9565], ["O", 0.3744, 0.6993, 0.773], ["Lu", 0.5215, 0.2282, 0.8156], ["O", 0.1394, 0.1758, 0.8414], ["Sn", 0.166, 0.0285, 0.8123], ["Lu", 0.345, 0.1921, 0.7507], ["O", 0.0071, 0.5978, 0.8975], ["O", 0.1691, 0.8342, 0.6658], ["Lu", 0.4772, 0.6742, 0.6872], ["O", 0.878, 0.6834, 0.7785], ["O", 0.4463, 0.3378, 0.847], ["O", 0.5292, 0.0274, 0.9571], ["O", 0.7331, 0.5561, 0.9114], ["O", 0.3092, 0.1588, 0.6653], ["Lu", 0.0329, 0.2211, 0.934], ["O", 0.0698, 0.5935, 0.7806], ["O", 0.1671, 0.1751, 0.7212], ["O", 0.9287, 0.2981, 0.8578], ["O", 0.818, 0.1556, 0.6634], ["O", 0.6732, 0.8289, 0.6669], ["Sn", 0.7416, 0.1522, 0.8747], ["Lu", 0.1932, 0.5227, 0.7516], ["Lu", 0.704, 0.6379, 0.809], ["O", 0.9892, 0.7986, 0.7144], ["O", 0.2035, 0.4967, 0.829], ["Lu", 0.3818, 0.9351, 0.8681], ["O", 0.5583, 0.6525, 0.9057], ["O", 0.2606, 0.8972, 0.7877], ["O", 0.3108, 0.019, 0.7235], ["O", 0.6479, 0.324, 0.667], ["O", 0.8529, 0.6812, 0.9608], ["O", 0.3616, 0.5255, 0.7233], ["Lu", 0.4172, 0.9189, 0.7485], ["O", 0.2049, 0.3385, 0.9621], ["Sn", 0.827, 0.8046, 0.6931], ["Sn", 0.6818, 0.0121, 0.9364], ["Lu", 0.699, 0.0096, 0.697], ["O", 0.6896, 0.4334, 0.8066], ["Sn", 0.2979, 0.1944, 0.8751], ["O", 0.3099, 0.0566, 0.8434], ["O", 0.3254, 0.2186, 0.7971], ["O", 0.0145, 0.0349, 0.9586], ["O", 0.3295, 0.0507, 0.901], ["O", 0.9927, 0.5084, 0.6634], ["O", 0.1566, 0.4326, 0.9098], ["O", 0.8393, 0.1688, 0.9595], ["O", 0.3242, 0.1392, 0.9598], ["Lu", 0.4789, 0.1389, 0.6873], ["Lu", 0.0026, 0.2896, 0.8127], ["O", 0.8637, 0.1997, 0.7282], ["Sn", 0.1447, 0.6668, 0.6886], ["Lu", 0.9577, 0.0159, 0.8692], ["Lu", 0.1437, 0.9931, 0.6931], ["O", 0.6752, 0.7946, 0.7856], ["O", 0.7402, 0.958, 0.8516], ["Lu", 0.1417, 0.9802, 0.9338], ["O", 0.7919, 0.6215, 0.8518], ["O", 0.8441, 0.081, 0.9042], ["Lu", 0.9744, 0.3238, 0.6868], ["O", 0.4673, 0.8479, 0.8316], ["O", 0.5724, 0.966, 0.8968], ["Sn", 0.856, 0.4946, 0.7797], ["O", 0.4764, 0.3167, 0.7147], ["O", 0.9812, 0.8636, 0.8971], ["O", 0.5142, 0.9889, 0.6657], ["O", 0.012, 0.5071, 0.9585], ["Lu", 0.0789, 0.7999, 0.7568], ["O", 0.4833, 0.501, 0.6658], ["O", 0.5305, 0.6093, 0.842], ["Lu", 0.5249, 0.7648, 0.8706], ["Lu", 0.5933, 0.5075, 0.8756], ["Sn", 0.7106, 0.2091, 0.7534], ["Lu", 0.1199, 0.5154, 0.8714], ["Lu", 0.6782, 0.4742, 0.7013], ["O", 0.5869, 0.0927, 0.7203], ["Lu", 0.5002, 0.2001, 0.9329], ["O", 0.302, 0.6606, 0.6655], ["O", 0.2235, 0.7487, 0.7288], ["O", 0.7713, 0.4142, 0.739], ["Sn", 0.6938, 0.6724, 0.9394], ["O", 0.663, 0.3461, 0.961], ["O", 0.4261, 0.3415, 0.9059], ["Lu", 0.3536, 0.4847, 0.9323], ["O", 0.5242, 0.1855, 0.7693], ["O", 0.1532, 0.7389, 0.8491], ["O", 0.9737, 0.9599, 0.6649], ["O", 0.1289, 0.1423, 0.9014], ["Lu", 0.984, 0.1071, 0.7517], ["O", 0.32, 0.7147, 0.8887], ["O", 0.885, 0.0809, 0.7976], ["Lu", 0.1866, 0.6662, 0.9334], ["O", 0.8442, 0.3101, 0.7884], ["O", 0.1423, 0.3317, 0.7758], ["Sn", 0.982, 0.7302, 0.8675]]}, "definitions": "The barrier for holes is the channel's valence edge less the insulator's, and that for electrons is the insulator's conduction edge less the channel's. By our own rule, the glass's valence edge passes over one filled level for every 20 anions, which in oxides usually puts it 0.2 to 0.7 eV under the highest, and with nitrogen can put it further. Its conduction edge passes over up to as many empty levels that are spread over fewer than ten atoms.", "run_times": ["r²SCAN and HSE06 on the channel's crystal (4 atoms): 11 s on 16 vCPUs (Intel Xeon).", "melt, quench and vibrations of the glass with PET-MAD, 6 runs (106 atoms): 995 to 1,423 s each on 4 vCPUs (Intel Xeon).", "r²SCAN relaxation of the glass in the DFT code, 6 runs (106 atoms): 436 to 1,672 s each on 16 vCPUs (AMD EPYC, Intel Xeon).", "levels of the glass in the DFT code, once with HSE06 and twice with dielectric-dependent PBE0, 6 runs (106 atoms): 531 to 968 s each on 16 vCPUs (AMD EPYC, Intel Xeon).", "melt and quench of the insulator on the channel with PET-MAD, 10 runs (283 atoms): 881 to 1,497 s each on 16 vCPUs (AMD EPYC).", "r²SCAN relaxation of the stack in the DFT code, 10 runs (373 atoms): 369 to 1,228 s each on 16 vCPUs (AMD EPYC, Intel Xeon)."]}